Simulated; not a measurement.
{"formula": "BaCuScSe3", "space_group": "Cmcm", "property": "Seebeck coefficient against doping and temperature", "of": {"carriers": "holes"}, "method": {"name": "Boltzmann equation at a constant relaxation time, on r²SCAN's bands with spin–orbit coupling", "program": "The DFT code and BoltzTraP2 26.3.1", "known_error": "In our tests on 18 doped crystals with gaps under 1 eV in r²SCAN, it missed 76 measured coefficients by 24 μV/K in the median, and nine in ten by under 100. Our checks add no k-points between the lines that a note describes, so a value can occasionally be off by several times what they show, above all where many bands cross near an edge, as in a supercell."}, "notes": ["Each mass is that of one parabolic band with as many holes and the same conductivity or Seebeck coefficient. Those are of the holes alone, and count the undoped crystal's own among them.", "The values without an axis are for grains of all orientations side by side.", "While one sign of carrier conducts, the coefficient depends on how the relaxation time changes with energy, and not on its length. The second set of values has scattering in proportion to the density of states, which in doped crystals missed measurements by more, nearly always falling short, and sometimes had the wrong sign.", "Doping only moves the Fermi level in the static crystal's bands, which is crude at 10²¹ per cm³. Phonon drag and polarons are left out, and whether the crystal can be so doped or so heated isn't calculated.", "The remaining notes are on the crystal's structure and ground state.", "r²SCAN puts Cu's and Ag's filled d levels too high, so such a compound's gap is typically 0.6 to 1.1 eV too narrow, and can close."], "caution": "Some of these results are doubtful; see the notes after them.", "structure": {"cell": {"a": 4.061, "b": 13.928, "c": 10.247}, "sites": [["Ba", "4c", 0, 0.2525, 0.25], ["Cu", "4c", 0, 0.5329, 0.25], ["Sc", "4a", 0, 0, 0], ["Se", "4c", 0, 0.9345, 0.25], ["Se", "8f", 0, 0.3709, 0.5532]], "relaxed_in": "r²SCAN", "starting_structure": "a calculated one, made by putting other elements into a structure from the Materials Project or the Crystallography Open Database and relaxing it with the learned potential PET-OMat"}, "values": {"net_doping_per_cm3": [1e+18, 1e+19, 1e+20, 1e+21], "seebeck_coefficient_microvolt_per_K": {"300 K": [431, 240, 99, 40], "600 K": [554, 359, 188, 77], "900 K": [370, 433, 252, 108]}, "seebeck_coefficient_with_scattering_by_density_of_states_microvolt_per_K": {"300 K": [367, 178, 36, 12], "600 K": [465, 270, 96, 19], "900 K": [296, 331, 151, 32]}, "seebeck_coefficient_by_axis_microvolt_per_K": {"a": {"300 K": [427, 236, 90, 40], "600 K": [543, 348, 177, 77], "900 K": [319, 422, 244, 109]}, "b": {"300 K": [436, 245, 100, 29], "600 K": [549, 354, 178, 72], "900 K": [291, 421, 241, 109]}, "c": {"300 K": [438, 248, 114, 43], "600 K": [576, 381, 210, 79], "900 K": [498, 454, 268, 106]}}, "conductivity_over_relaxation_time_1e18_per_ohm_m_s": {"300 K": [0.047, 0.46, 3.7, 24], "600 K": [0.037, 0.36, 3.3, 23], "900 K": [0.045, 0.3, 2.8, 21]}, "conductivity_over_relaxation_time_by_axis_1e18_per_ohm_m_s": {"a": {"300 K": [0.085, 0.82, 6.2, 35], "600 K": [0.062, 0.61, 5.3, 34], "900 K": [0.075, 0.48, 4.4, 31]}, "b": {"300 K": [0.019, 0.18, 1.5, 7.6], "600 K": [0.015, 0.15, 1.3, 7.5], "900 K": [0.019, 0.12, 1.1, 7.2]}, "c": {"300 K": [0.038, 0.37, 3.3, 30], "600 K": [0.034, 0.33, 3.2, 28], "900 K": [0.042, 0.3, 2.9, 24]}}, "undoped_seebeck_coefficient_microvolt_per_K": {"600 K": -9, "900 K": -41}, "undoped_seebeck_coefficient_with_scattering_by_density_of_states_microvolt_per_K": {"600 K": 43, "900 K": -56}, "undoped_seebeck_coefficient_by_axis_microvolt_per_K": {"a": {"600 K": -63, "900 K": -116}, "b": {"600 K": -175, "900 K": -143}, "c": {"600 K": 236, "900 K": 202}}, "undoped_conductivity_over_relaxation_time_1e18_per_ohm_m_s": {"600 K": 0.0013, "900 K": 0.035}, "undoped_conductivity_over_relaxation_time_by_axis_1e18_per_ohm_m_s": {"a": {"600 K": 0.0023, "900 K": 0.063}, "b": {"600 K": 0.00065, "900 K": 0.017}, "c": {"600 K": 0.00095, "900 K": 0.026}}, "undoped_carriers_of_each_sign_per_cm3": {"600 K": 1.8e+16, "900 K": 5.4e+17}, "fermi_level_below_the_valence_band_top_eV": {"300 K": [-0.06, 0.0, 0.1, 0.31], "600 K": [-0.2, -0.08, 0.07, 0.3], "900 K": [-0.35, -0.18, 0.01, 0.27]}, "conductivity_mass_in_electron_masses": {"300 K": [0.59, 0.61, 0.77, 1.2], "600 K": [0.76, 0.77, 0.87, 1.2], "900 K": [0.94, 0.94, 1.0, 1.4]}, "seebeck_mass_in_electron_masses": {"300 K": [0.62, 0.63, 0.76, 1.4], "600 K": [0.8, 0.81, 0.93, 1.3], "900 K": [0.99, 1.0, 1.1, 1.3]}, "highest_power_factor_over_relaxation_time_1e10_W_per_m_K2_s": {"300 K": 5.0, "600 K": 15, "900 K": 26}, "doping_at_that_power_factor_per_cm3": {"300 K": 5e+20, "600 K": 5e+20, "900 K": 6e+20}, "seebeck_coefficient_at_that_power_factor_microvolt_per_K": {"300 K": 60, "600 K": 108, "900 K": 138}, "with_a_coefficient_of_at_least_100_microvolt_per_K": {"highest_power_factor_over_relaxation_time_1e10_W_per_m_K2_s": {"300 K": 3.6}, "doping_at_that_power_factor_per_cm3": {"300 K": 9e+19}, "seebeck_coefficient_at_that_power_factor_microvolt_per_K": {"300 K": 102}}, "gap_of_these_bands_eV": 0.82}, "ground_state": {"method": "r²SCAN", "program": "dft", "energy_above_hull_meV_per_atom": 0, "magnetic_order": "none"}, "notes_on_the_results": {"notes": ["The undoped crystal's own electrons and holes change the coefficient by 10 μV/K or more up to 10¹⁸ per cm³ at 900 K, and the second set's often at heavier doping and lower temperature too. Those values hang on the gap, and on giving electrons and holes the same relaxation time. r²SCAN usually makes a gap too narrow. HSE06 gives these bands a gap of 1.37 eV.", "The bands have a gap of 0.82 eV, against a gap of 0.87 eV without spin–orbit coupling.", "Within 0.3 eV of their top, the valence bands have maxima at Γ (one valley) and at Γ (one valley, 0.15 eV lower).", "The sums count the calculated bands' states within 1.2 eV of the band edges, with BoltzTraP2's limit on the Fermi function's argument (fd._FD_XMAX) set to 60. For the second set, our script finds the mean squared velocity at each energy in bins of 0.005 meV, on up to eight randomly shifted k-meshes.", "BoltzTraP2 interpolated the bands from 387 k-points that symmetry leaves distinct, and misses further points near the edges by about 1 meV. The crystal's lattice planes lie up to 10.2 Å apart, so each k-point near a band edge was put on a line of 12 across the zone, at right angles to those planes. As a check, the sums were repeated with lines of half as many, and with a Fourier series that is smoother from one line to the next, each time with other random shifts. That changes the given tables of Seebeck coefficients and conductivities by 3% or less, with a coefficient's size taken as at least 86 μV/K and at most 500.", "The undoped values hang on the gap, and the coefficient above all on the assumption that electrons and holes have the same relaxation time. At 600 K the two sets disagree even in its sign, so the bands alone don't settle it. At 600 K they hold only for a perfect crystal, since a real one's defects can outnumber so few carriers. At 300 K so few carriers cross the gap that they aren't given.", "The highest power factor is sought among the dopings of 10¹⁷ to 10²¹ per cm³ that give the coefficient the carriers' own sign, and leave the Fermi level within 0.5 eV of the gap. At 300 K its coefficient is under 100 μV/K in size, so the carriers' own conduction of heat would leave a poor thermoelectric."]}, "run_times": {"this_property": ["r²SCAN+SOC single point with band energies, 3 runs (12 atoms, 80 k-points): from 29 s (bands at 34 k-points) to 3.8 min (bands at 215 k-points) on 16 vCPUs, summing to 4.9 min.", "r²SCAN+SOC single point with band energies (12 atoms, 80 k-points, bands at 79 k-points): 91 s on 4 vCPUs (Intel Xeon 6975P-C).", "BoltzTraP2, band interpolation and Boltzmann transport, 3 runs (12 atoms, 12 bands): from 10 s to 12 s (both of those: 387 irreducible k-points) on 4 vCPUs (AMD EPYC), summing to 33 s.", "BoltzTraP2, band interpolation and search for valleys (12 atoms, 12 bands, 178 irreducible k-points): 2 s on 4 vCPUs (Intel Xeon).", "Together these used 87 vCPU-minutes."]}}